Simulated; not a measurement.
{"formula": "Ti2CuH2", "space_group": "I4/mmm", "property": "relaxed structure and formation energy", "method": {"name": "r²SCAN", "program": "dft", "known_error": "On compounds other than oxides and halides in our tests, it missed measured formation enthalpies by 0.06 eV per atom and volumes by 1.6% on average. Its competing phases and elements may have used one too. Put on one zero, their energies agreed within 0.13 meV per atom in nine of ten, but about one magnetic run in fifty ended in another state."}, "notes": ["The hull is built from a list of measured and predicted phases of these elements, in the same method. Most of those were relaxed by a learned potential and then loosely by DFT, which in a few left the potential's cell as it was.", "In our tests the cohesive energies of 22 transition metals missed by 0.4 eV per atom on average, and a compound carries its elements' errors in proportion.", "The states at the Fermi level are averaged over about 0.1 eV.", "The formation energy leaves out zero-point energy, which matters with so much hydrogen.", "The formation energy is relative to ω-Ti (lower in r²SCAN than its usual form), fcc Cu and H₂ molecules.", "Our list of phases has no other structure of this formula, so none was compared."], "caution": "Some of these results are doubtful; see the notes after them.", "structure": {"cell": {"a": 3.115, "c": 10.305}, "sites": [["Ti", "4e", 0, 0, 0.3556], ["Cu", "2a", 0, 0, 0], ["H", "4d", 0, 0.5, 0.25]], "relaxed_in": "r²SCAN", "before_relaxation": {"source": "a calculated one from the Open Quantum Materials Database", "space_group": "I4/mmm", "cell": {"a": 3.157, "c": 10.009}, "sites": [["Ti", "4e", 0, 0, 0.3563], ["Cu", "2a", 0, 0, 0], ["H", "4d", 0, 0.5, 0.25]]}}, "values": {"formation_energy_eV_per_atom": -0.331, "energy_above_hull_meV_per_atom": 53, "cohesive_energy_eV_per_atom": 3.92, "band_gap_eV": 0.0, "states_at_fermi_level_per_eV_per_atom": 0.48, "unenhanced_sommerfeld_coefficient_mJ_per_K2_per_mol_of_atoms": 1.14, "density_g_per_cm3": 5.36, "volume_Å3_per_atom": 10.0, "magnetic_order": "antiferromagnetic", "kind_of_order_is_decided_in_this_method": true, "net_moment_μB_per_formula_unit": 0.0, "dimensions_of_bonding": 3, "is_polar": false, "nearest_neighbours_Å": {"Ti–H": 1.9, "Ti–Cu": 2.66}, "neighbours": {"Ti": "4 H at 1.90 Å, 4 Cu at 2.66 Å and 9 Ti (1 at 2.98, 4 at 3.10 and 4 at 3.11 Å)", "Cu": "8 Ti at 2.66 Å and 4 Cu at 3.11 Å", "H": "4 Ti at 1.90 Å"}, "lowest_mixture_of_other_formulas": [{"formula": "TiH2", "space_group": "I4/mmm", "share_of_atoms": 0.6, "formation_energy_eV_per_atom": -0.544, "structure_is_from": "the Materials Project"}, {"formula": "TiCu", "space_group": "P4/nmm", "share_of_atoms": 0.4, "formation_energy_eV_per_atom": -0.143, "structure_is_from": "the Materials Project"}], "energy_above_that_mixture_meV_per_atom": 53}, "notes_on_the_results": {"notes": ["DFT reaches this structure both by itself and after a learned potential has taken the relaxation's first steps. No distortion of lower symmetry was looked for, except any that an order of spins or orbitals brings, so the crystal may be unstable against one.", "Through its 4 H, Ti shares edges with 4 Ti, and corners with 4 Ti (Ti–H–Ti 110°). That count leaves out Cu.", "Only some starts reach its moments, and DFT often gives such a metal moments that the real one lacks, so this one's may not be real."]}, "run_times": {"relaxation_and_ground_state": ["r²SCAN single point, 14 runs: from 5 s (5 atoms, 784 k-points, light settings) to 22 s (10 atoms, 400 k-points, spin-polarised, light settings) on 4 vCPUs (AMD EPYC), summing to 2.5 min.", "r²SCAN single point, 2 runs (10 atoms, 400 k-points, spin-polarised, light settings): 12 to 14 s each on 16 vCPUs (AMD EPYC).", "r²SCAN relaxation, 4 runs (5 atoms): from 7 s (288 k-points, 6 steps) to 26 s (800 k-points, spin-polarised, 10 steps) on 4 vCPUs (AMD EPYC), summing to 65 s.", "r²SCAN relaxation (10 atoms, 864 k-points, spin-polarised, 6 steps): 19 s on 16 vCPUs (AMD EPYC).", "r²SCAN single point with band energies (10 atoms, 864 k-points, bands at 207 k-points, spin-polarised): 14 s on 16 vCPUs (AMD EPYC).", "Together these used 30 vCPU-minutes."]}}